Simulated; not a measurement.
{"formula": "ZrGeTe3Se", "space_group": "Cmc2_1", "property": "refractive index and optical absorption", "method": {"name": "r²SCAN+rVV10 by independent particles, moved to HSE06's gap, without excitons, local fields, phonons or spin–orbit coupling", "program": "dft", "known_error": "In our tests on 54 crystals with direct gaps over 1.2 eV, it missed the refractive index measured below the gap by 3% on average, while Abbe numbers were about a quarter too high, and absorption near the edge was often only half the measured."}, "notes": ["Local fields would lower the index and the absorption most for light polarised perpendicular to its layers. In our tests on four layered semiconductors, that index less the one within the layers was 0.2 to 0.6 too high, so a large birefringence may be half the real one, and a small one many times too small or of the wrong sign. If p, d or f levels of Te form a band edge, spin–orbit coupling mixes them, which can brighten a weak or forbidden transition, though not one that parity forbids, and can shrink the spread between polarisations.", "Coordinates of k are in the reciprocal axes of the conventional cell.", "The remaining notes are on the crystal's structure and ground state.", "Without spin–orbit coupling, a narrow gap in r²SCAN+rVV10 of a compound of Sb, Te, Hg or Tl can be too wide as well as too narrow."], "caution": "Some of these results are doubtful; see the notes after them.", "values": {"refractive_index_at_long_wavelengths": 3.41, "electronic_permittivity": 11.6, "refractive_index_at_589_nm": 3.99, "refractive_index_at_589_nm_by_polarisation": {"along a": 4.02, "along b": 3.79, "along c": 4.16}, "birefringence_at_long_wavelengths": 0.297, "birefringence_at_589_nm": 0.369, "abbe_number": null, "onset_of_direct_absorption_at_1_per_μm_eV": 1.34, "onset_above_band_gap_eV": 0.41, "onset_of_direct_absorption_at_10_per_μm_eV": 2.02, "direct_absorption_at_589_nm_per_μm": 12, "efficiency_of_an_ideal_solar_cell_0.5_μm_thick_by_direct_absorption_percent": 21.3}, "structure": {"cell": {"a": 3.949, "b": 16.82, "c": 10.538}, "sites": [["Zr", "4a", 0, 0.1559, 0], ["Ge", "4a", 0, 0.275, 0.1925], ["Te", "4a", 0, 0.1196, 0.7156], ["Te", "4a", 0, 0.3918, 0.7002], ["Te", "4a", 0, 0.4756, 0.4779], ["Se", "4a", 0, 0.2392, 0.4211]], "relaxed_in": "r²SCAN+rVV10", "starting_structure": "a calculated one from the Open Quantum Materials Database"}, "ground_state": {"method": "r²SCAN+rVV10", "program": "dft", "energy_above_hull_meV_per_atom": 6, "magnetic_order": "none"}, "notes_on_the_results": {"notes": ["Every transition is moved up by 0.33 eV, which makes the least direct gap 1.07 eV, as in HSE06. The band gap in HSE06 is 0.93 eV, and without phonons nothing is absorbed between the two.", "The transition across r²SCAN+rVV10's least direct gap, at the zone-boundary point k = (0, 1, 0), is weak: its Kane energy 2|p|²/m is 0.03 eV, as a mean over polarisations (0.00 along a, 0.10 along b and 0.00 along c). The first transition at that point whose mean Kane energy is 1 eV or more lies 0.71 eV higher.", "Some polarisation reaches 1 per μm at 1.23 eV, and at 1.44 eV all of them do, a spread of 0.21 eV. By axis, it is first reached at 1.36 eV along a, 1.44 eV along b and 1.23 eV along c.", "Up to 8 eV, the mean ε₂, smoothed by 0.1 eV, has peaks of 16 at 3.4 eV and 13 at 5.0 eV.", "Light of 589 nm lies above the direct gap, so the index there is the real part of a complex one, which we haven't tested and which can change fast with the wavelength. The mean index rises by 0.3085 from 656 to 486 nm, for an Abbe number of 9.7, which doesn't count, since the crystal absorbs at or near those wavelengths.", "Sunlight (AM1.5G) offers 51.9 mA/cm² above the band gap of 0.93 eV, of which a film 500 nm thick on a mirror, with no reflection at its front, absorbs 36.7 by direct transitions. With only the radiative loss of a perfect absorber with that gap, a film's efficiency would be 21.3%.", "Spin–orbit coupling, which is left out, narrows the least direct gap by 0.08 eV, and may move the onsets by as much.", "The onsets share the error of HSE06's gap. In our tests on 27 semiconductors to which it gave under 1 eV, HSE06 missed the measured gap by 0.2 eV on average."]}, "run_times": {"this_property": ["HSE06 single point with band energies (12 atoms, 81 k-points, bands at 5 k-points): 86 s on 16 vCPUs (AMD EPYC).", "r²SCAN+rVV10 single point with independent-particle optics, 2 runs (12 atoms, 120 k-points): 85 s (1 k-point for the optics, 30 empty bands) and 16 min (72 empty bands, k·p interpolation between the k-points) on 4 vCPUs (AMD EPYC).", "Together these used 91 vCPU-minutes."]}}